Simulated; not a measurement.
{"film": "NiSi", "face": "NiSi(111)", "precursor": "NiCp2", "co_reactants": ["SiH3N(CH3)2"], "abbreviations": {"CpH": "cyclopentadiene, C5H6", "Cp": "cyclopentadienyl, C5H5"}, "about": "A calculated cycle of thermal atomic layer deposition (ALD), in growth on one face of the film itself, so it says nothing of nucleation on another material. Its values are calculated, and use a measurement only where they say so. The precursor and the process may never have been tried, and volatility wasn't calculated. * marks an adsorbed species, (g) a gas and (s) a solid. Formulas show which atoms are joined, and no multiple bonds.", "caveat": "In rev-vdW-DF2's tests of this slab with Cl, CO and an adatom, a finer k-mesh than the energies' moved an energy of adsorption by up to 0.01 eV (0.8%), a wider cell (where the site was the same) by 0.009 eV (0.7%), and more held layers by 0.03 eV (2.3%), where the percentages are of those energies' mean size.", "series": ["Thermal ALD on NiSi(111) with SiH3N(CH3)2, in which the metal's precursor changes", "Thermal ALD on NiSi(111) from NiCp2, in which the co-reactant changes", "Thermal ALD from NiCp2 and SiH3N(CH3)2, in which the film or its face changes"], "conditions": "NiCp2 at 10 Pa for 2 s, then SiH3N(CH3)2 at 100 Pa for 10 s, each followed by 5 s in vacuum.", "method": {"slab": "The slab was cut from the crystal at rev-vdW-DF2's lattice (a = 5.156, b = 3.364, c = 5.600 Å), and is 8.2 Å thick, with its lowest 57% of atoms held and Ni and Si outermost. In rev-vdW-DF2 it had the lowest surface energy, by only 1 to 3%, of 39 endings of 9 low-index faces that aren't polar, each in its smallest cell, at chemical potentials midway between those of the film's equilibria with its two neighbouring solids.", "dft": "Plane-wave PAW DFT in our DFT code. Each adsorbed fragment and each step was calculated alone on a slab about 11 to 14 Å wide. Learned potentials proposed poses and paths, and rev-vdW-DF2 gave the structures and the adsorbates' harmonic vibrations. r²SCAN+rVV10, optB88-vdW and RPBE are single points on those. optB88-vdW is close kin to rev-vdW-DF2, so their agreement shows little. RPBE has no dispersion, and can leave a molecule unbound on those structures, which acts as a false barrier to its landing, so its kinetics means little for bulky precursors.", "network": "The steps were listed by rule: the loss of each ligand, the scissions of small fragments, chosen transfers of H and of ligands, and the ways to volatile products. A step outside that list may be faster. A metal complex or silane that any of our cycles doses is taken only in the pose in which it lands, even where a step makes it on the face. Some have a form that is lower by 0.2 to about 2 eV, so such a step can be far too slow. A larger ligand breaks down only by the one or two routes that a rough search with the learned potential PET-MAD found easiest, and takes H in one order. That choice matters: for one Ru precursor, adding other cycles' carbon fragments cut the growth 7 to 600 times, and the precursor's own deposition thousands of times.", "rates": "Harmonic transition-state theory, on the adsorbates' own modes less a saddle's lowest, with those under 50 cm⁻¹ raised to that, and ideal gases with their full entropy. There's no tunnelling, and equivalent paths count once. Diffusion and a molecule's landing in its adsorbed state are assumed to have no barrier. An atom joins or leaves a solid, with no barrier, as a bare adatom. On a flat face a lone one usually lies well above the solid, so the last ligand may leave more easily at a real step or island. A metal atom can also do so with one of the face's O, as at a kink, and in a further run with one halogen. Either can give etching, which may or may not be real. Where DFT's layers of a compound film's own elements, or of Al or Zn, gather into islands, atoms also pass straight between those and the solids, which can speed etching as well as growth, though a step's values are a lone adatom's. Other atoms first have to leave theirs.", "simulation": "Our own mean-field rate equations, with 15 sites a nm² and nothing fitted to measurements, ran from the clean face for up to 100 cycles. Residues can go on building up for thousands, so even a growth that isn't marked as still changing may later fall, or stop. By-products never return, one with a metal, Si or B but no C or H leaves no faster than its vapour pressure in that functional allows (where it isn't also a reactant, and the calculated solids and 100 Pa of O2 can make it up; RPBE's is often many powers of ten above the others', and can give false etching), and the face keeps its structure. In a cycle, residues stay on top and block the face, and a solid that their chemical potentials favour is only noted. The precursor was also run by itself, on the steps that all its cycles on this face share, and once more with its metal's carbides, nitrides, oxides and phosphides free to grow and one atomic layer of the film within reach. Any carbon of its own can also become graphite, with no barrier, in a third such run, and in no other. In those three its own O, and its N except on a nitride, are crowded as its other fragments are. No other solid has a surface of its own, so the model can miss the growth of an oxide that ends a real window. The cycles ended sooner only where they repeated exactly, or were very slow to integrate. Any others are marked as still changing if their deposit varied by over 5% plus 0.005 atoms a nm² in the last 30, unless they swing. A swing's mean can depend on the time steps. The metal and each calculated compound of the film's two elements can grow, with no barrier to nucleation or to mixing, though a bare metal atom reaches a compound only through its pure solid, and one atomic layer of the earlier film can react in each cycle, or in the whole of a reactant's run by itself. Many windows rest on that depth. Si or B that nothing takes up stays adsorbed, so its dose limits itself by assumption. Bare foreign adatoms that are under 1e-20 a site name no solid, unless the face also holds islands of them, or bare carbon chains.", "crowding": "A fragment's binding weakens as in DFT's layers of it, or of one with the same two or more atoms other than H, and steeply beyond the densest, which a small cell can make too sharp for a large ligand. Any other, and NH3, is raised by the layer's spreading pressure times its van der Waals footprint, and if it's volatile by at most its binding. Any attraction in DFT's layers is left out, unless single atoms gather into islands. A gas with a calculated vapour pressure counts as volatile above 1e-4 Pa, a sharp switch that can itself start or stop the growth. Only this cycle's own layers lend their curves, so another cycle on this face may crowd the same fragment differently. A molecule that may lie on top of the layer takes almost no room, so one that evaporates slowly can pile up past a layer. A metal complex's saddle is raised as its reactants are, and any other by the mean of its two sides. There are no hydrogen bonds between unlike species, so NH3 and H2O are hindered too much. In 5678 of our rev-vdW-DF2 calculations of a fragment or a saddle in a layer of another, made after this rule was chosen, the mean rise was 0.52 eV, and 0.80 eV by this rule, whose mean error was 0.50 eV (77% of the rises' mean size). 40% of those layers were of O, CO, Cl or F, and 75% on pure metals. A full layer can jam, since a step's products need their whole size in it, which can give a false lack of growth. Growth can be very sensitive to those sizes: making one residue 7% smaller cut one cycle's a hundredfold, and giving fragments that differ only in H their own sizes, in place of one, moved some onsets by over 200 K, in several functionals alike. The model also assumes that H crowds only H, that bare metal atoms crowd only each other, that a co-reactant's own O, N, halogen, Si, B, Al or Zn species crowd only each other (but for O beside a halide or oxide precursor), and that all the rest crowd each other. In DFT's layers those groups do crowd each other. The assumption stands in for a real layer's defects and for reactions on top of it, so the groups' amounts can add up to more than a real face holds. One further run has a single group. Where a layer was calculated in two cells, and its lone fragment binds more strongly in the wider one than in the narrower, that gain is left out, as is any smaller repulsion."}, "checks_against_measurements": ["This model missed our pass mark against published processes (70% of each outcome right, and temperatures within 50 K, better than guessing their median and 75% in order). So did an earlier version, whose cases guided its changes. It ran at its own doses, on flat faces, and is fitted to no case, but wasn't built blind to any. Growth counted, self-limited or not, at any temperature that the paper tried, unless one foreign solid stayed favoured. The figures are rev-vdW-DF2's. Its new cases are too few for a pass. Of 6 processes that grew the metal, it grew it in 3, but all of those are just old cases with one more dose. In 6 that grew an oxide or a nitride, it grew no metal, but nothing else either. For 7 precursors, its temperatures of decomposition were a mean 219 K from the published ones (42% of the absolute temperature; +162 K with its sign), or 120 K (23%; +40 K) if their carbon can become graphite, against 85 K for guessing their median. Many of the published ones are only upper bounds, and one is disputed. On the old cases, which are no test of the changes, it grew the metal in 19 of the 24 that did (RPBE in 4, and rev-vdW-DF2 in 2 if every adsorbate crowds every other), and wrongly in 3 of the 11 that didn't. It was off by 78 K (16%; +58 K) in 18 lowest reported temperatures of growth, against 47 K for guessing, and by 267 K (50%; +255 K) in 8 of decomposition, or 126 K (24%; +37 K) with graphite, against 86 K. Temperatures outside 50 to 650 °C count as those ends, and without graphite 9 of the 15 precursors didn't decompose below 650 °C. Most of the processes that grew the metal burn the ligands of Ru, Rh or Ir, and none confirms the model's growth from a chloride, or of a silicide or an aluminide.", "Against the tabulated enthalpies of 26 whole reactions of 12 precursors (halides, carbonyls and RuO₄), for each molecule of precursor, the mean absolute error was 1.57 eV (47% of the mean size) in rev-vdW-DF2, 1.59 (47%) in r²SCAN+rVV10, 1.94 (57%) in optB88-vdW and 1.76 (52%) in RPBE. Every one was too far uphill in every method, so the methods' spread doesn't show this error. VASP repeated three of them in all but RPBE, and was a further 0.05 to 0.36 eV uphill (2% to 13% of the error). In rev-vdW-DF2, 93 differences between them of over 0.3 eV (5.1 on average) were 15% off, and 95% had the right sign. So rev-vdW-DF2 missed our pass mark (0.5 eV and 15%). For 3 that burn two precursors' ligands, the mean absolute error was 5.53 eV (8.9% of the mean size) in rev-vdW-DF2, 4.46 (7.1%) in r²SCAN+rVV10, 5.67 (9.1%) in optB88-vdW and 4.88 (7.8%) in RPBE. So rev-vdW-DF2 missed our pass mark (the same).", "Against 15 barriers of small molecules on Ru, Rh, Ir and NiAl, derived from measurements (three are those of functionals that match molecular beams, one of them RPBE), the mean absolute error was 0.41 eV (46% of the mean size) in rev-vdW-DF2, 0.50 (55%) in r²SCAN+rVV10, 0.35 (39%) in optB88-vdW and 0.16 (18%) in RPBE. On average rev-vdW-DF2 put the 7 from the gas 0.56 eV (77%) too low, the 5 splittings on the surface 0.29 eV (31%) too low and the 3 recombinations 0.28 eV (22%) too high. In rev-vdW-DF2, 29 differences between them of over 0.2 eV (0.87 on average) were 58% off, and 86% had the right sign. So rev-vdW-DF2 missed our pass mark (0.2 eV and 25%, with differences under 50% off and 85% right in sign). RPBE met it. Trends between faces are barely tested. No measured case had a halogen, a precursor or a large ligand, or was on Mo or a silicide.", "Against 9 binding energies of H, O and small molecules on Ru, Rh and Ir, derived from measurements, the mean absolute error was 0.33 eV (29% of the mean size) in rev-vdW-DF2, 0.49 (43%) in r²SCAN+rVV10, 0.33 (29%) in optB88-vdW and 0.29 (25%) in RPBE. In rev-vdW-DF2, all of them were too strong. RPBE's error is mostly that of NH₃ and two alkanes, which it binds too weakly or not at all. In rev-vdW-DF2, 7 differences between them of over 0.2 eV (0.61 on average) were 25% off, and 100% had the right sign. So rev-vdW-DF2 missed our pass mark (0.2 eV and 25%, with differences under 50% off and 85% right in sign). Trends between faces are barely tested. No measured case had a halogen, a precursor or a large ligand, or was on Mo or a compound."], "this_network": {"fragments": 74, "steps": {"with a saddle": 110, "with no saddle on their lowest proposed path": 1}, "layers": 17}, "how_steps_are_given": "Each functional's list is the reaction energy and the barrier (electronic, in eV), and log10 of the rate constant per second at 200, 300 and 400 °C. All are for the bare face, and count from reactants that lie apart, so crowding changes them. A rate is the constant times each reactant's coverage, and a landing's is for one site at its dose's pressure. The bonds and the prefactor are rev-vdW-DF2's, and the prefactor goes with the electronic barrier at 300 °C. The lists of fastest steps rank only scissions, chosen transfers and desorption, and not additions or most other reverse steps, which may be faster.", "cycle": {"simulation": "rev-vdW-DF2's at 400 °C", "outcome": "no growth of NiSi, with solid SiC favoured", "route": "A closed route for one unit of film, which doesn't run at any useful rate. It's pieced together from the commonest steps in any of that simulation's cycles, with a preference for taking up a co-reactant and for ordinary by-products.", "net": {"reaction": "NiCp2(g) + SiH3N(CH3)2(g) → NiSi(s) + 2 CpH(g) + CH3NCH2(g) + H2(g)", "electronic energy, and free energy at 200, 300 and 400 °C with each gas at 1 bar, in eV": {"rev-vdW-DF2": [-0.64, -1.98, -2.24, -2.5], "r²SCAN+rVV10": [-0.05, -1.4, -1.65, -1.91], "optB88-vdW": [-0.48, -1.83, -2.09, -2.34], "RPBE": [-0.7, -2.04, -2.3, -2.56]}, "agreement": "The functionals agree on the sign at 300 °C, where they differ by up to 0.65 eV, or 31% of its mean size.", "by_other_methods": {"about": "Enthalpy at 298 K, partly from measurement. The gases and the solid's free atoms are in each method, in Gaussians, with rev-vdW-DF2's vibrations. The atoms condense by their elements' measured enthalpies of sublimation (CRC Handbook, 2000), and a compound forms from its elements in rev-vdW-DF2. It has no spin–orbit coupling, whose lowering of a heavy atom would put deposition further downhill. No rate or simulation uses it. Against the tabulated enthalpies of 12 reductions of gaseous halides and oxides by H₂, the mean absolute error was 0.46 eV (20% of the mean size) in ωB97M-V, 0.55 (23%) in ωB97M(2) and 0.35 (15%) in CCSD(T). So ωB97M-V missed our pass mark (0.5 eV and 15%). On the 26 reactions by which the slabs' methods were checked, the mean absolute error was 0.72 eV (21% of the mean size) in ωB97M-V, 0.85 (25%) in ωB97M(2) and 0.32 (9.4%) in CCSD(T). On the 3 that burn ligands, the mean absolute error was 1.68 eV (2.7% of the mean size) in ωB97M-V, 1.68 (2.7%) in ωB97M(2) and 0.32 (2.1%) in CCSD(T) (on the 1 that gave a value). No scored case had Rh or Ir. The double hybrid ωB97M(2) can break down on Ni and Co complexes: it gives 4.0 eV for Ni(CO)4 → Ni + 4 CO, over twice CCSD(T)'s 1.9. No scored case had Co.", "enthalpy_at_25_°C_eV": {"CCSD(T)": -0.06, "ωB97M-V": -0.52, "ωB97M(2)": 0.39}}}, "doses": [{"dose": "NiCp2", "sum": "NiCp2(g) + Si* + 2 H* → NiSi(s) + 2 CpH(g)", "steps": [{"step": "NiCp2(g) → NiCp2*", "rev-vdW-DF2": [-1.91, 0.0, 3.8, 3.7, 3.7], "r²SCAN+rVV10": [-1.77, 0.0, 3.8, 3.7, 3.7], "optB88-vdW": [-1.91, 0.0, 3.8, 3.7, 3.7], "RPBE": [-0.67, 0.0, 3.8, 3.3, 2.6]}, {"step": "NiCp2* → Ni(Cp)* + (Cp)*", "rev-vdW-DF2": [-2.66, 1.35, -0.8, 1.7, 3.4], "r²SCAN+rVV10": [-2.93, 1.48, -2.2, 0.5, 2.4], "optB88-vdW": [-2.57, 1.35, -0.7, 1.7, 3.4], "RPBE": [-1.98, 1.57, -3.1, -0.3, 1.7], "bonds_at_the_saddle": "Ni–C 2.01 Å", "log10_prefactor": 13.5}, {"step": "Ni(Cp)* → Ni* + (Cp)*", "rev-vdW-DF2": [-0.29, 1.06, 1.6, 3.6, 4.9], "r²SCAN+rVV10": [-0.38, 1.1, 1.3, 3.3, 4.7], "optB88-vdW": [-0.23, 1.04, 1.9, 3.8, 5.2], "RPBE": [-0.02, 1.24, -0.3, 2.0, 3.6], "bonds_at_the_saddle": "Ni–C 2.95 Å", "log10_prefactor": 12.9}, {"step": "(Cp)* + H* → CpH*", "times": "2", "rev-vdW-DF2": [0.35, 1.22, 0.4, 2.6, 4.1], "r²SCAN+rVV10": [0.45, 1.38, -1.3, 1.2, 3.0], "optB88-vdW": [0.37, 1.24, 0.2, 2.4, 4.0], "RPBE": [0.32, 1.19, 0.7, 2.9, 4.4], "bonds_at_the_saddle": "C–H 1.46 Å", "log10_prefactor": 13.3}, {"step": "CpH* → CpH(g)", "times": "2", "rev-vdW-DF2": [1.98, 1.98, -1.5, 2.1, 4.6], "r²SCAN+rVV10": [2.3, 2.3, -4.9, -0.7, 2.2], "optB88-vdW": [1.89, 1.89, -0.5, 2.9, 5.2], "RPBE": [0.78, 0.78, 11.3, 12.7, 13.1], "log10_prefactor": 19.5}, {"step": "Ni* → Ni(s)", "reaction_energy_eV": {"rev-vdW-DF2": 0.51, "r²SCAN+rVV10": 0.51, "optB88-vdW": 0.49, "RPBE": 0.59}}, {"step": "Ni(s) + Si* → NiSi(s)", "reaction_energy_eV": {"rev-vdW-DF2": -0.52, "r²SCAN+rVV10": -0.36, "optB88-vdW": -0.51, "RPBE": -0.45}}]}, {"dose": "SiH3N(CH3)2", "sum": "SiH3N(CH3)2(g) → CH3NCH2(g) + H2(g) + Si* + 2 H*", "steps": [{"step": "SiH3N(CH3)2(g) → SiH3N(CH3)2*", "rev-vdW-DF2": [-1.21, 0.0, 5.0, 4.9, 4.9], "r²SCAN+rVV10": [-1.4, 0.0, 5.0, 4.9, 4.9], "optB88-vdW": [-1.24, 0.0, 5.0, 4.9, 4.9], "RPBE": [-0.09, 0.0, -0.3, -0.1, 0.0]}, {"step": "SiH3N(CH3)2* → SiH2N(CH3)2* + H*", "rev-vdW-DF2": [-1.13, 0.08, 11.5, 11.6, 11.7], "r²SCAN+rVV10": [-1.3, 0.06, 11.7, 11.7, 11.8], "optB88-vdW": [-1.07, 0.13, 11.0, 11.2, 11.3], "RPBE": [-1.14, 0.12, 11.1, 11.3, 11.4], "bonds_at_the_saddle": "Si–H 1.51 Å", "log10_prefactor": 12.3}, {"step": "SiH2N(CH3)2* → SiHN(CH3)2* + H*", "rev-vdW-DF2": [-0.47, 0.66, 6.2, 7.3, 8.1], "r²SCAN+rVV10": [-0.66, 0.54, 7.4, 8.3, 8.9], "optB88-vdW": [-0.39, 0.77, 5.0, 6.3, 7.3], "RPBE": [-0.4, 0.74, 5.3, 6.6, 7.5], "bonds_at_the_saddle": "Si–H 2.11 Å", "log10_prefactor": 13.1}, {"step": "SiHN(CH3)2* → SiN(CH3)2* + H*", "rev-vdW-DF2": [-0.34, 0.65, 7.0, 8.1, 8.9], "r²SCAN+rVV10": [-0.48, 0.64, 7.1, 8.2, 9.0], "optB88-vdW": [-0.24, 0.78, 5.7, 7.0, 8.0], "RPBE": [-0.44, 0.62, 7.3, 8.4, 9.2], "bonds_at_the_saddle": "Si–H 2.09 Å", "log10_prefactor": 13.9}, {"step": "SiN(CH3)2* → N(CH3)2* + Si*", "rev-vdW-DF2": [-0.32, 0.31, 10.5, 11.0, 11.4], "r²SCAN+rVV10": [-0.28, 0.52, 8.2, 9.1, 9.8], "optB88-vdW": [-0.43, 0.15, 12.2, 12.4, 12.6], "RPBE": [-0.48, 0.34, 10.2, 10.8, 11.2], "bonds_at_the_saddle": "N–Si 2.76 Å", "log10_prefactor": 13.7}, {"step": "N(CH3)2* → CH3NCH2* + H*", "rev-vdW-DF2": [-0.59, 0.92, 3.7, 5.2, 6.2], "r²SCAN+rVV10": [-0.76, 0.93, 3.5, 5.0, 6.1], "optB88-vdW": [-0.54, 0.95, 3.4, 4.9, 6.0], "RPBE": [-0.34, 1.03, 2.4, 4.1, 5.4], "bonds_at_the_saddle": "C–H 1.77 Å", "log10_prefactor": 13.2}, {"step": "CH3NCH2* → CH3NCH2(g)", "rev-vdW-DF2": [2.44, 2.44, -6.7, -2.4, 0.6], "r²SCAN+rVV10": [2.75, 2.75, -10.1, -5.2, -1.7], "optB88-vdW": [2.41, 2.41, -6.5, -2.2, 0.8], "RPBE": [1.48, 1.48, 3.5, 6.0, 7.8], "log10_prefactor": 19.0}, {"step": "2 H* → H2*", "rev-vdW-DF2": [1.15, 1.33, -0.4, 2.0, 3.7], "r²SCAN+rVV10": [1.43, 1.52, -2.3, 0.4, 2.3], "optB88-vdW": [1.15, 1.39, -1.0, 1.5, 3.2], "RPBE": [1.08, 1.35, -0.6, 1.8, 3.5], "bonds_at_the_saddle": "H–H 0.88 Å", "log10_prefactor": 13.7}, {"step": "H2* → H2(g)", "rev-vdW-DF2": [0.07, 0.07, 10.9, 10.9, 10.8], "r²SCAN+rVV10": [0.06, 0.06, 11.0, 11.0, 10.9], "optB88-vdW": [0.08, 0.08, 10.7, 10.7, 10.7], "RPBE": [-0.02, 0.0, 11.8, 11.6, 11.4], "log10_prefactor": 11.5}]}]}, "competing_reactions": {"fastest_steps_of_each_reactant_and_ligand": {"NiCp2*": [{"step": "NiCp2* → Ni(cyclo[CCHCHCHCH])(Cp)* + H*", "rev-vdW-DF2": [-1.8, 0.97, 4.0, 5.6, 6.7], "r²SCAN+rVV10": [-1.97, 0.92, 4.6, 6.1, 7.1], "optB88-vdW": [-1.86, 0.99, 3.8, 5.4, 6.6], "RPBE": [-1.19, 1.13, 2.3, 4.2, 5.5], "bonds_at_the_saddle": "C–H 1.59 Å", "log10_prefactor": 14.1}, {"step": "NiCp2* → NiCp2(g)", "rev-vdW-DF2": [1.91, 1.91, -0.8, 2.6, 5.0], "r²SCAN+rVV10": [1.77, 1.77, 0.7, 3.8, 6.0], "optB88-vdW": [1.91, 1.91, -0.8, 2.6, 5.0], "RPBE": [0.67, 0.67, 12.4, 13.1, 13.1], "log10_prefactor": 19.4}, {"step": "NiCp2* → Ni(Cp)* + (Cp)*", "values": "as above"}], "SiH3N(CH3)2*": [{"step": "SiH3N(CH3)2* → N(CH3)2* + SiH3*", "rev-vdW-DF2": [-0.63, 0.0, 13.0, 13.1, 13.1], "r²SCAN+rVV10": [-0.68, 0.0, 13.0, 13.1, 13.1], "optB88-vdW": [-0.67, 0.0, 13.0, 13.1, 13.1], "RPBE": [-0.93, 0.0, 13.0, 13.1, 13.1], "bonds_at_the_saddle": "N–Si 2.69 Å", "log10_prefactor": 13.1}, {"step": "SiH3N(CH3)2* → SiH2N(CH3)2* + H*", "values": "as above"}, {"step": "SiH3N(CH3)2* → SiH3N(CH3)2(g)", "rev-vdW-DF2": [1.21, 1.21, 6.2, 8.2, 9.6], "r²SCAN+rVV10": [1.4, 1.4, 4.3, 6.6, 8.3], "optB88-vdW": [1.24, 1.24, 6.0, 8.0, 9.5], "RPBE": [0.09, 0.09, 13.0, 13.1, 13.1], "log10_prefactor": 18.9}], "(Cp)*": [{"step": "(Cp)* → cyclo[CCHCHCHCH]* + H*", "rev-vdW-DF2": [0.35, 1.64, -2.6, 0.2, 2.2], "r²SCAN+rVV10": [0.31, 1.68, -3.1, -0.1, 1.9], "optB88-vdW": [0.28, 1.65, -2.8, 0.1, 2.1], "RPBE": [0.14, 1.78, -4.1, -1.0, 1.1], "bonds_at_the_saddle": "C–H 1.87 Å", "log10_prefactor": 14.6}, {"step": "(Cp)* → CHCHCHCHCH*", "rev-vdW-DF2": [0.45, 1.62, -3.4, -0.5, 1.6], "r²SCAN+rVV10": [0.36, 1.63, -3.6, -0.6, 1.5], "optB88-vdW": [0.39, 1.65, -3.7, -0.7, 1.4], "RPBE": [0.47, 1.68, -4.0, -1.0, 1.1], "bonds_at_the_saddle": "C–C 2.28 Å", "log10_prefactor": 13.8}]}, "the_precursor_alone": {"about": "One dose and purge of the precursor on the clean face at 400 °C, in rev-vdW-DF2's simulation.", "gases_given_off_less_taken_up_per_nm2": {"NiCp2(g)": -2.2, "H2(g)": 1.7, "CpH(g)": 1.7, "C2H2(g)": 0.086}, "left_on_each_nm2": {"cyclo[CCCHCHCH]*": 2.6, "Si*": 2.6, "Ni*": 1.4, "CHCHCH*": 0.075}, "one_of_its_routes": "NiCp2(g) → Ni* + CpH(g) + cyclo[CCCHCHCH]* + 1/2 H2(g)", "steps": [{"step": "NiCp2(g) → NiCp2*", "values": "as above"}, {"step": "NiCp2* → Ni(cyclo[CCHCHCHCH])(Cp)* + H*", "values": "as above"}, {"step": "Ni(cyclo[CCHCHCHCH])(Cp)* → Ni(Cp)* + cyclo[CCHCHCHCH]*", "rev-vdW-DF2": [-0.51, 0.06, 11.9, 12.0, 12.1], "r²SCAN+rVV10": [-0.65, 0.07, 11.8, 11.9, 12.0], "optB88-vdW": [-0.42, 0.02, 12.3, 12.4, 12.4], "RPBE": [-0.65, 0.0, 12.7, 12.6, 12.6], "bonds_at_the_saddle": "Ni–C 2.81 Å", "log10_prefactor": 12.5}, {"step": "Ni(Cp)* → Ni* + (Cp)*", "values": "as above"}, {"step": "cyclo[CCHCHCHCH]* → cyclo[CCCHCHCH]* + H*", "rev-vdW-DF2": [-0.51, 0.87, 5.7, 7.0, 7.9], "r²SCAN+rVV10": [-0.6, 0.93, 5.0, 6.5, 7.5], "optB88-vdW": [-0.53, 0.92, 5.1, 6.6, 7.6], "RPBE": [-0.54, 0.88, 5.5, 6.8, 7.8], "bonds_at_the_saddle": "C–H 1.49 Å", "log10_prefactor": 14.6}, {"step": "(Cp)* + H* → CpH*", "values": "as above"}, {"step": "CpH* → CpH(g)", "values": "as above"}, {"step": "2 H* → H2*", "times": "1/2", "values": "as above"}, {"step": "H2* → H2(g)", "times": "1/2", "values": "as above"}]}, "by_thermodynamics": {"about": "Each reactant's most favourable overall reaction by itself or with the film, whatever its rate, among the calculated solids and this network's gases, by rev-vdW-DF2's free energy at 300 °C.", "NiCp2": {"reaction": "21 NiSi(s) + NiCp2(g) → 11 Ni2Si(s) + 10 SiC(s) + 5 H2(g)", "electronic energy, and free energy at 200, 300 and 400 °C with each gas at 1 bar, in eV": {"rev-vdW-DF2": [-5.18, -7.86, -8.22, -8.56], "r²SCAN+rVV10": [-6.18, -8.87, -9.23, -9.57], "optB88-vdW": [-5.91, -8.59, -8.95, -9.29], "RPBE": [-2.12, -4.8, -5.16, -5.5]}, "agreement": "The functionals agree on the sign at 300 °C, where they differ by up to 4.07 eV, or 52% of its mean size."}, "SiH3N(CH3)2": {"reaction": "7/2 NiSi(s) + SiH3N(CH3)2(g) → 7/4 Ni2Si(s) + 1/4 Si3N4(s) + 2 SiC(s) + 9/2 H2(g)", "electronic energy, and free energy at 200, 300 and 400 °C with each gas at 1 bar, in eV": {"rev-vdW-DF2": [-1.51, -3.78, -4.11, -4.44], "r²SCAN+rVV10": [-1.75, -4.02, -4.35, -4.69], "optB88-vdW": [-1.69, -3.96, -4.29, -4.62], "RPBE": [-0.45, -2.72, -3.05, -3.38]}, "agreement": "The functionals agree on the sign at 300 °C, where they differ by up to 1.30 eV, or 33% of its mean size."}}, "decomposition_in_the_gas": {"method": "Single points in Gaussian bases in our DFT code, on PBE0-D3(BJ) structures, for the single steps that a search with the learned potential OrbMol-v2 found likeliest. Saddles have transition-state theory's rates, and bonds that break without one a ceiling, from rejoining at every collision. The rates are for 10 Pa of the vapour in 100 Pa of N2, and are forward ones alone, so less is lost where the products rejoin. Surfaces, chains and routes of several steps aren't counted, and can be far faster. Against 5 measured rates of silanes' and aluminium alkyls' eliminations at high pressure, the rates were off by a mean factor of 18.1 in ωB97M-V, 19.8 in PBE0-D3(BJ) and 86.0 in r²SCAN-D4. As free-energy barriers, in ωB97M-V, 8 differences between them of over 0.2 eV (0.68 on average) were 29% off, and 100% had the right sign. So ωB97M-V missed our pass mark (tenfold, with differences under 50% off and 85% right in sign). No transition metal's rate was checked, nor the slowing at low pressure. These rates aren't in the simulation.", "NiCp2": {"fastest_at_400_°C": "NiCp2 → NiCp + Cp", "doubts": ["Some of these results are doubtful; see the notes after them."], "log10 of a ceiling on the calculated channels' forward rate per second at 200, 300 and 400 °C": {"ωB97M-V": [-16.3, -10.0, -5.5], "PBE0-D3(BJ)": [-17.3, -10.8, -6.2], "r²SCAN-D4": [-20.6, -13.5, -8.5], "ωB97M(2)": [-19.8, -12.8, -7.9], "CCSD(T)": [-20.6, -13.5, -8.5]}, "notes_on_the_results": {"doubts": ["ωB97M-V's energy of NiCp2 → NiCp + Cp is 38 kJ/mol below CCSD(T)'s 390 (both electronic), so the main value is unsure."]}}, "SiH3N(CH3)2": {"fastest_at_400_°C": "SiH3N(CH3)2 → SiHN(CH3)2 + H2", "log10 of the calculated channels' forward rate per second at 200, 300 and 400 °C": {"ωB97M-V": [-14.8, -9.8, -6.3], "PBE0-D3(BJ)": [-13.4, -8.7, -5.3], "r²SCAN-D4": [-12.9, -8.3, -4.9], "ωB97M(2)": [-15.8, -10.6, -7.0], "CCSD(T)": [-15.0, -10.0, -6.5]}}}}, "simulated_growth": {"about": "Simulated every 25 °C. Growth is the metal's atoms a nm² in the last cycle, and counts from 0.15. It's unlimited, as in chemical vapour deposition, if it's over 30 or if a dose of the precursor by itself still deposits over a quarter as much after 200 to 1,900 s of it, on the shared steps, which lack any traps or routes that this cycle's add. That deposit may then still be changing, by tenfold or more. What one reactant deposits otherwise is named at about that share, and etching is a net loss of the metal. Such rates assume an endless supply of gas. Self-limited growth needn't be saturated, since the cycle may clear the residues that stop a reactant by itself. A window is where growth is self-limited, the metal's share of the deposit is within 9 at.% of the film's, the precursor doesn't go on depositing with its residues, and no foreign solid is named. One is named only if it's favoured at the end of every dose (in unlimited growth, of the precursor's), among the elements and the incomplete set of compounds, nearly all binary, that were calculated. The face also has to hold over one atom a nm² of each of its foreign elements, even if only in whole ligands, so a solid may be favoured within a window too. Of several, the one that gains most for each of its atoms is named, though another may be more stable. All four functionals put every checked deposition from a halide, a carbonyl or RuO4 too far uphill, by about half of its enthalpy's mean size, so a lack of growth, or etching, may be false even where they agree.", "doubt": "The precursor's carbon has no sink in the model's main runs, so any that stays shuts the face, and limits the growth by assumption. A lack of deposition by the precursor alone, or a window's upper end, is therefore no sign that it's stable. In the other limit, if its carbon can also become graphite with no barrier, which may be too easy, the precursor alone first goes on depositing at 525 °C in rev-vdW-DF2. Only bare C atoms and chains become graphite, so any other fragments can jam the face, and delay that by over 100 K.", "rev-vdW-DF2": {"outcomes": {"50 to 125 °C": "no growth of NiSi, with solid Si3N4 favoured", "150 to 325 °C": "no growth of NiSi, with solid C favoured", "350 to 600 °C": "no growth of NiSi, with solid SiC favoured", "625 to 650 °C": "no growth of NiSi, with solid C favoured"}, "°C": [100, 150, 200, 250, 300, 350, 400], "Ni in a cycle": [0, 0, 0, 0, 0, 0, 0], "Si in a cycle": [0, 0, 0, 0, 0, 0, 0], "Ni from the precursor alone, with no sink for its carbon": [0, 0, 0, 0, 0, 0, 0], "Ni from the precursor alone, if its residues can form solids, and its carbon graphite, with no barrier": [0, 0, 0, 0, 0, 0, 0], "C left in broken ligands by its first dose": [7.5, 24, 26, 24, 18, 14, 13], "at_400_°C_where_the_cycles_give_no_growth": {"left_on_each_nm2": {"Si*": 13, "cyclo[CCCHCHCH]*": 2.6}, "most_limiting_step": "None was found within a few cycles, but making CHCHCH* → C2H2* + CH* ten times faster both ways helps later. Over the last 20 of 200 more cycles the mean growth is 2.9e-05 with that haste, and 1.1e-05 without. No other step was followed so long."}}, "r²SCAN+rVV10": {"outcomes": {"50 to 125 °C": "no growth of NiSi, with solid Si3N4 favoured", "150 to 175 °C": "no growth of NiSi, with solid SiC favoured", "200 °C": "no growth of NiSi, with solid Si3N4 favoured", "225 to 250 °C": "no growth of NiSi, with solid C favoured", "275 to 650 °C": "no growth of NiSi, with solid SiC favoured"}, "°C": [100, 150, 200, 250, 300, 350, 400], "Ni in a cycle": [0, 0, 0, 0, 0, 0, 0], "Si in a cycle": [0, 0, 0, 0, 0, 0, 0], "Ni from the precursor alone, with no sink for its carbon": [0.013, 0, 0, 0, 0, 0, 0], "Ni from the precursor alone, if its residues can form solids, and its carbon graphite, with no barrier": [0.013, 0, 0, 0, 0, 0, 0], "still_changing_in_the_last_cycle": "75 °C", "C left in broken ligands by its first dose": [6.9, 17, 24, 21, 17, 13, 13], "at_400_°C_where_the_cycles_give_no_growth": {"left_on_each_nm2": {"Si*": 13, "cyclo[CCCHCHCH]*": 2.5, "C2*": 0.13}, "most_limiting_step": "CHCHCH* → C2H2* + CH*, in the dose and purge of SiH3N(CH3)2. Its barrier on the bare face is 1.60 eV. Made ten times faster both ways, it raises the growth a few cycles later from 6.6e-05 to 0.00014, the most of 22 tried that pile up no residue. Over the last 20 of 200 more cycles the mean growth is 0.00014 with that haste, and 4e-05 without."}}, "optB88-vdW": {"outcomes": {"50 to 100 °C": "no growth of NiSi, with solid Si3N4 favoured", "125 °C": "no growth of NiSi, with solid SiC favoured", "150 to 300 °C": "no growth of NiSi, with solid C favoured", "325 to 600 °C": "no growth of NiSi, with solid SiC favoured", "625 to 650 °C": "no growth of NiSi, with solid C favoured"}, "°C": [100, 150, 200, 250, 300, 350, 400], "Ni in a cycle": [0, 0, 0, 0, 0, 0, 0], "Si in a cycle": [0, 0, 0, 0, 0, 0, 0], "Ni from the precursor alone, with no sink for its carbon": [0, 0, 0, 0, 0, 0, 0], "Ni from the precursor alone, if its residues can form solids, and its carbon graphite, with no barrier": [0, 0, 0, 0, 0, 0, 0], "still_changing_in_the_last_cycle": "650 °C", "C left in broken ligands by its first dose": [8.6, 26, 26, 24, 19, 14, 13], "at_400_°C_where_the_cycles_give_no_growth": {"left_on_each_nm2": {"Si*": 13, "cyclo[CCCHCHCH]*": 2.6}, "most_limiting_step": "None was found within a few cycles, but making CHCHCH* → C2H2* + CH* ten times faster both ways helps later. Over the last 20 of 200 more cycles the mean growth is 3.9e-05 with that haste, and 1.6e-05 without. No other step was followed so long."}}, "RPBE": {"outcomes": {"50 to 75 °C": "no growth of NiSi, with solid Si3N4 favoured", "100 to 125 °C": "no growth of NiSi, with solid SiC favoured", "150 to 200 °C": "no growth of NiSi, with solid C favoured", "225 to 250 °C": "no growth of NiSi, with solid SiC favoured", "275 to 650 °C": "no growth of NiSi"}, "°C": [100, 150, 200, 250, 300, 350, 400], "Ni in a cycle": [0, 0, 0, 0, 0, 0, 0], "Si in a cycle": [0, 0, 0, 0, 0, 0, 0], "Ni from the precursor alone, with no sink for its carbon": [0, 0, 0, 0, 0, 0, 0], "Ni from the precursor alone, if its residues can form solids, and its carbon graphite, with no barrier": [0, 0, 0, 0, 0, 0, 0], "still_changing_in_the_last_cycle": "50 and 100 °C", "C left in broken ligands by its first dose": [0, 0, 0, 0, 0, 0, 0], "at_400_°C_where_the_cycles_give_no_growth": {"left_on_each_nm2": {"Si*": 13}, "most_limiting_step": "NiCp2* → Ni(cyclo[CCHCHCHCH])(Cp)* + H*, in the dose and purge of NiCp2. Its barrier on the bare face is 1.13 eV. Made ten times faster both ways, it raises the growth a few cycles later from 0.00028 to 0.0027, the most of 16 tried that pile up no residue. Over the last 20 of 200 more cycles the mean growth is 0.00072 with that haste, and 0.00027 without."}}, "rev-vdW-DF2, if every adsorbate crowds every other": {"50 to 75 °C": "no growth of NiSi", "100 to 225 °C": "no growth of NiSi, with solid SiC favoured", "250 to 475 °C": "no growth of NiSi, with solid C favoured", "500 to 600 °C": "no growth of NiSi", "625 to 650 °C": "no growth of NiSi; the precursor by itself deposits more if its residues can form Ni3C (which is unstable to its elements at 300 °C, and so stands for an impure film)"}}, "one_simulated_cycle": {"about": "Cycle 100 of rev-vdW-DF2's simulation at 400 °C, on each nm². Only the largest amounts are given.", "doses": [{"dose": "NiCp2", "gases_given_off_less_taken_up": {}, "left_after_its_purge": {"Si*": 13, "cyclo[CCCHCHCH]*": 2.6}, "change_in_solids": {}}, {"dose": "SiH3N(CH3)2", "gases_given_off_less_taken_up": {}, "left_after_its_purge": {"Si*": 13, "cyclo[CCCHCHCH]*": 2.6}, "change_in_solids": {}}]}, "simulated_window_up_to_400_°C": {"rev-vdW-DF2": "none", "r²SCAN+rVV10": "none", "optB88-vdW": "none", "RPBE": "none", "agreement": "No functional has one.", "rev-vdW-DF2, if every adsorbate crowds every other": "none"}}